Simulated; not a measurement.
{"formula": "Co3Zn22", "space_group": "C2/m", "property": "Bader charges", "method": {"name": "r²SCAN, with Bader's analysis of the density", "program": "our DFT code", "known_error": "In our tests on over 100 crystals, our DFT code's and VASP's mean charges of an element differed by 0.01 e in the median, and by about 0.3 e at most, in perchlorates, where our DFT code's match a calculation with all the electrons."}, "notes": ["Sites are numbered by element in the order of the structure's list, and are given only where an element's atoms differ by 0.05 e or more.", "A Bader charge is not an oxidation state: in a salt it's usually smaller, and in an alloy it also counts how the atoms share the space.", "Our own script averages the atoms' charges, and gives any maximum of the density on a bond between two like atoms of a non-metal or metalloid to those atoms.", "Electrons between the atoms, as in an electride, count as an atom's unless the density has a maximum there.", "The remaining notes are on the crystal's structure and ground state.", "r²SCAN puts the magnetic metals Cr, Fe and Co too low in energy beside many of their compounds, so one that has been made can seem unstable, most of all where that element is among its competing phases."], "caution": "The crystal's structure or ground state is in some doubt; see the notes after the results.", "values": {"mean_charges_e": {"Co": -0.4, "Zn": 0.05}, "charges_of_unlike_sites_e": {"Zn1": -0.01, "Zn2": 0.02, "Zn3": 0.05, "Zn4": -0.09, "Zn5": 0.08, "Zn6": 0.11, "Zn7": 0.02, "Zn8": 0.14}, "mean_basin_volumes_Å3": {"Co": 12.7, "Zn": 13.7}}, "structure": {"cell": {"a": 13.124, "b": 7.349, "c": 7.546, "beta": 110.76}, "sites": [["Co", "2a", 0, 0, 0], ["Co", "4i", 0.3428, 0, 0.5553], ["Zn", "4h", 0, 0.3254, 0.5], ["Zn", "4i", 0.0223, 0, 0.6764], ["Zn", "4i", 0.1706, 0, 0.2836], ["Zn", "4i", 0.3123, 0, 0.8738], ["Zn", "4i", 0.3528, 0, 0.2275], ["Zn", "8j", 0.0454, 0.2987, 0.1899], ["Zn", "8j", 0.1558, 0.1808, 0.9624], ["Zn", "8j", 0.1918, 0.1911, 0.596]], "relaxed_in": "r²SCAN", "starting_structure": "a guess, made by putting other elements into another crystal's structure, and relaxing or resizing it with learned potentials"}, "ground_state": {"method": "r²SCAN", "program": "our DFT code", "energy_above_hull_meV_per_atom": 3, "magnetic_order": "antiferromagnetic"}, "notes_on_the_results": {"notes": ["The remaining notes are on the crystal's structure and ground state.", "Only some starts reach its moments, and DFT often gives such a metal moments that the real one lacks, so this one's may not be real."]}, "run_times": {"this_property": ["Our DFT code, r²SCAN single point with Bader charges (25 atoms, 280 k-points, spin-polarised): 6.5 min on 16 vCPUs (AMD EPYC)."]}}